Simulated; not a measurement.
{"formula": "Li2MoOF5", "space_group": "Cm", "property": "magnetic ground state among collinear orders", "method": {"name": "r²SCAN+U (U = 2.7 eV on Mo)", "program": "dft", "known_error": "On oxides and halides with a U in our tests, it told rightly whether a magnet has a net moment or is an antiferromagnet in 158 of 184, missed measured ordered moments by 0.3 μB on average, and gave an order to 10 of 11 that really have none. Its competing phases and elements may have used any of our builds. Put on one zero, their energies agreed within 0.13 meV per atom in nine of ten, but about one magnetic run in fifty ended in another state."}, "notes": ["The moments are spins alone, and a site's is that within a sphere whose radius is about 0.4 of its atom's shortest bond. That holds only a third to three quarters of a 4d or 5d ion's spin.", "The gap in r²SCAN+U may be too narrow, but a U on Mo or W can also open a gap in a crystal that is really a metal.", "A U can give moments to a compound with one d electron that really has none, as it does the metal SrVO₃, and VO₂, whose ions really pair."], "caution": "Some of these results are doubtful; see the notes after them.", "structure": {"cell": {"a": 4.891, "b": 8.585, "c": 4.523, "beta": 90.1}, "sites": [["Li", "4b", 0, 0.1653, 0], ["Mo", "2a", 0.4862, 0, 0.5045], ["O", "2a", 0.2079, 0, 0.7239], ["F", "2a", 0.8247, 0, 0.2364], ["F", "4b", 0.1843, 0.3376, 0.7274], ["F", "4b", 0.3534, 0.1602, 0.2234]], "relaxed_in": "r²SCAN+U (U = 2.7 eV on Mo)", "starting_structure": "a guess, made by putting other elements into another crystal's structure, and relaxing or resizing it with learned potentials"}, "values": {"magnetic_order": "ferromagnetic", "kind_of_order_is_decided_in_this_method": false, "net_moment_μB_per_formula_unit": 1.0, "magnetisation_T": 0.12, "site_moments_μB": {"Mo": 0.46, "O": -0.1}, "list_of_orders": [{"order": "spins opposed in none of the Mo–Mo pairs at 4.52 Å, none at 4.89 Å and all at 4.94 Å", "energy_meV_per_magnetic_atom": -0.1}, {"order": "spins opposed in none of the Mo–Mo pairs at 4.52 Å, all at 4.89 Å and half at 4.94 Å", "energy_meV_per_magnetic_atom": -0.1}, {"order": "parallel spins", "energy_meV_per_magnetic_atom": 0}, {"order": "spins opposed in half of the Mo–Mo pairs at 4.52 Å, all at 4.89 Å and half at 4.94 Å", "energy_meV_per_magnetic_atom": 0.2}, {"order": "spins opposed in all of the Mo–Mo pairs at 4.52 Å, none at 4.89 Å and all at 4.94 Å", "energy_meV_per_magnetic_atom": 0.5}]}, "ground_state": {"method": "r²SCAN+U", "program": "dft", "energy_above_hull_meV_per_atom": 0}, "notes_on_the_results": {"notes": ["By their coarse meshes of k-points, the list's energies can be several meV off.", "The lowest orders that were compared lie within 1 meV per magnetic atom of each other, so in this method the crystal would order only below about 10 K, if at all, unless other pairs of spins couple more strongly.", "The magnetic order is undecided, since the lowest states are too close to rank with confidence. One of them has opposed spins and no net moment, and the values are for another.", "No state is clearly lower than this one, of those found from eight collinear starts. The list's distances and energies, per Mo, are from rougher runs with fewer k-points, on the structure relaxed from parallel spins. With the full k-points, and relaxed only where that promised a gain, the best other state lies 0.1 meV per Mo lower. That is so slight that parallel spins are shown by convention. The gap depends on the order: in r²SCAN+U and on the same k-points, another state, with opposed spins and no net moment, has a gap that is 0.07 eV wider. The list leaves out further states, from +0.5 up.", "The electrons with a U may settle in several states, and this is the lowest that a search found in this cell."]}}